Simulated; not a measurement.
{"guest": "O", "face": "NiAl(100)", "about": "O on the face and between the atoms under it. That bears on whether it gathers at the face of a growing film of NiAl, or is buried in it. The face was cut from the crystal with a = 2.88 Å, with Al outermost.", "coverage": "7 O atoms in the cell, or 10.6 on each nm². One goes under the face while the others stay on their sites.", "method": "Plane-wave PAW DFT in VASP 6.6.1, with its usual datasets at 450 eV. rev-vdW-DF2 made the structures, from the proposals of the learned potential PET-MAD. RPBE, BEEF-vdW and r²SCAN+rVV10 are single points on those, with all lengths scaled to each one's own lattice. The face is an ideal one, in a small cell with no other defect, and energies are electronic unless they say otherwise. The slab is Al40Ni32, 11.5 Å thick with its lowest 24 atoms held, in a cell of 0.66 nm² by 25 Å. Its k-mesh is 3×3 for structures and 4×4 shifted for energies, which are extrapolated from a Gaussian smearing of 0.2 eV, and have a dipole correction. The slab's runs have no spin, and each state was tested for a magnet from one start in rev-vdW-DF2. Against rev-vdW-DF2's, lengths are +1.3% in RPBE, +0.7% in BEEF-vdW, -0.7% in r²SCAN+rVV10. A depth is measured from the surface that a ball of radius 4 Å traces as it rolls over the film's nuclei. An atom is on the face where that is negative, shallow down to 2.15 Å, and deep from there to 4.3 Å.", "search": "PET-MAD relaxed 64 layers on the lone atom's sites, and DFT 2 of them. The layer is the lowest whose atoms all stay apart and on the face. It was then lowered by 1 move of a single atom to a better site on the face. The atom that goes under is PET-MAD's most weakly bound, among those whose removal moves no other by over 0.9 Å, if there are any. PET-MAD relaxed 480 starts of that atom, on the face and under it, and found 81 minima that leave the other atoms on their sites. DFT relaxed the lowest few of each zone, and also started in up to three shallow holes where PET-MAD has no minimum. A zone's state is the lowest that ended there. Any structure in which whole planes of the film had slid was set aside, even if lower, since these values are for the unfaulted film. PET-MAD then tried 96 bands between near minima, and 48 pushes of the atom. A top is the highest saddle that DFT converged on the lowest route that was found between two states, and was followed down on both sides. A route may begin at any site on the face whose depth is less than −0.8 Å, since moves along the face are taken to be easier. A lower state or route may exist, and a hop this near the face needn't have the bulk's barrier. Last, as a test, each buried state with a film atom over 0.6 Å off its clean site was shaken at random, by about 0.08 Å an atom, and relaxed again. One such shake can miss an unstable state.", "known_errors": ["Our check against measurements, mostly quoted ones, had only lone atoms in pure metals, with no halogen and only two on a lattice site. It added the interstitials' zero-point energies. For the deepest H's energy against the enthalpy of solution in the bulk, in 14 cases (H), rev-vdW-DF2 was off by a mean 0.11 eV (24% of their mean size), and by 21% in the changes between them, which met our mark. The first figure is 42% in RPBE, 52% in BEEF-vdW and 23% in r²SCAN+rVV10. For the face's state against the deepest, beside the enthalpy of segregation, in 15 cases (C, S, Si and H), rev-vdW-DF2 was off by a mean 0.29 eV (23% of their mean size), and by 56% in the changes between them, which missed our mark. The first figure is 25% in RPBE, 25% in BEEF-vdW and 30% in r²SCAN+rVV10. Those on a lattice site were off by 0.70 eV (50%) and 0.75 eV (79%), against measurements that we had marked beforehand as weak.", "For the barriers against measured ones, most of which are of diffusion in the bulk and were set beside the inner hop's, in 15 cases (C, H, N and O), rev-vdW-DF2 was off by a mean 0.24 eV (18% of their mean size), and by 34% in the changes between them, which missed our mark. The first figure is 17% in RPBE, 19% in BEEF-vdW and 19% in r²SCAN+rVV10.", "In random samples, the differences between a case's states and tops moved by a mean 0.01 eV (1% of their mean size) and at most 0.10 eV, in 174 cases, with two more k-points each way in rev-vdW-DF2. Lone atoms' formation energies then moved by a mean 0.01 eV (1% of their mean size) and at most 0.14 eV, in 171 cases. The Bader charges' grid wasn't tested.", "Our DFT code, a second code with its own datasets, differed on the energies between states and tops by a mean 0.02 eV (1% of their mean size) and at most 0.14 eV, in 122 cases, and in r²SCAN+rVV10 by a mean 0.02 eV (1% of their mean size) and at most 0.15 eV, in 122 cases. It didn't repeat the formation energies.", "On lattice sites, a larger slab moved those differences in rev-vdW-DF2 by a mean 0.11 eV (13% of their mean size) and at most 0.53 eV, in 18 cases, and the formation energies by a mean 0.09 eV (5% of their mean size) and at most 0.59 eV, in 20 cases.", "Between the atoms, a larger slab moved those differences in rev-vdW-DF2 by a mean 0.08 eV (4% of their mean size) and at most 0.37 eV, in 9 cases, and the formation energies by a mean 0.05 eV (4% of their mean size) and at most 0.20 eV, in 9 cases.", "With three times the starts, on the same potential, 1 of 119 states and 1 of 15 tops were new or over 0.05 eV lower."], "states": {"on the face": {"mean_formation_energy_eV": {"from": "H2O less H2, in the gas", "rev-vdW-DF2": -2.0, "RPBE": -1.57, "BEEF-vdW": -1.94, "r²SCAN+rVV10": -2.07, "range": "0.50 eV, 26% of their mean size", "signs": "agree"}, "in_rev-vdW-DF2": {"depth_Å": -0.8, "height_over_the_clean_face's_outermost_atoms_Å": 0.9, "nearest_neighbours_Å": {"Al": [1.84, 1.85, 1.87]}, "nearest_other_guest_Å": 2.81, "bader_charge_e": -1.66, "largest_move_of_a_film_atom_Å": 1.72, "strain_energy_of_the_film_without_its_guests_on_the_structures_mesh_eV": 3.24, "wavenumbers_cm-1": "279 470 562", "it_and_its_neighbours_Å": "O 0.00 0.00 0.90; Al 0.58 -1.66 0.33; Al 1.25 1.36 1.01; Al -1.71 0.16 0.16; O 2.82 0.81 1.45; O -2.92 -0.98 1.17; O 0.48 2.70 1.74; O -2.48 3.75 1.20; O -0.62 -2.73 1.13; O 2.30 -1.98 1.01"}}, "shallow": {"energy_over_that_on_the_face_eV": {"signs": "agree"}, "in_rev-vdW-DF2": {"depth_Å": 0.16, "height_over_the_clean_face's_outermost_atoms_Å": 0.26, "nearest_neighbours_Å": {"Al": [1.8, 1.81, 2.04], "Ni": [1.95]}, "nearest_other_guest_Å": 2.41, "bader_charge_e": -1.6, "largest_move_of_a_film_atom_Å": 2.09, "strain_energy_of_the_film_without_its_guests_on_the_structures_mesh_eV": 4.71, "wavenumbers_cm-1": "372 441 706", "it_and_its_neighbours_Å": "O 0.00 0.00 0.26; Al -1.14 -0.49 1.57; Al 1.76 -0.29 -0.06; Ni -0.50 -0.14 -1.62; Al 0.06 2.00 0.66; O 0.95 3.49 1.41; O -3.82 2.90 1.29; O -0.52 -2.04 1.94; O -2.96 -0.39 1.43; O -1.25 1.38 1.80; O 1.93 1.47 0.49"}}, "deep": {"energy_over_that_on_the_face_eV": {"rev-vdW-DF2": 2.93, "RPBE": 3.07, "BEEF-vdW": 3.25, "r²SCAN+rVV10": 3.27, "range": "0.34 eV, 11% of their mean size", "signs": "agree"}, "in_rev-vdW-DF2": {"depth_Å": 2.39, "height_over_the_clean_face's_outermost_atoms_Å": -2.41, "nearest_neighbours_Å": {"Al": [1.89, 1.94, 2.03, 2.3], "Ni": [2.1, 2.25]}, "nearest_other_guest_Å": 4.47, "bader_charge_e": -1.65, "largest_move_of_a_film_atom_Å": 2.03, "strain_energy_of_the_film_without_its_guests_on_the_structures_mesh_eV": 4.28, "wavenumbers_cm-1": "253 319 345"}}}, "barriers": {"rates": "By transition-state theory for one atom, at kT/h over the highest in free energy of the top and the two states, with no tunnelling or count of equivalent paths. Only that atom vibrates, harmonically and as in rev-vdW-DF2, with modes under 50 cm⁻¹ raised to that. At a top it has the two modes across its own motion.", "°C": [200, 300, 400], "from the face to the shallow state": {"route": "PET-MAD's route has 5 saddles, of which DFT tried the highest 4. DFT tried the tops of 2 routes.", "methods_in_which_the_top_lies_under_a_state_so_that_the_barrier_is_only_the_rise": ["RPBE"], "inward": {"rev-vdW-DF2_zero_point_change_to_the_top_eV": -0.02, "rev-vdW-DF2_prefactor_at_300_°C_per_s": "6.6e+12", "log10_rate_constant_per_s": {"rev-vdW-DF2": [-2.9, -0.1, 1.8], "RPBE": [-3.5, -0.6, 1.5], "BEEF-vdW": [-4.2, -1.2, 0.9], "r²SCAN+rVV10": [-3.6, -0.7, 1.3], "range": [1.3, 1.1, 0.9]}}, "outward": {"no_single_barrier_or_rate": "In rev-vdW-DF2 on the structures' mesh, the route passes a minimum 0.67 eV under this state, at a depth of -0.8 Å, from which it has to climb 0.43 eV. That minimum would hold the atom, and the top's height wouldn't give the time that this way takes.", "top_over_this_state_eV": {"rev-vdW-DF2": 0.1, "RPBE": -0.03, "BEEF-vdW": 0.02, "r²SCAN+rVV10": 0.09, "range": "0.13 eV, of values near zero"}}, "top_in_rev-vdW-DF2": {"depth_Å": -0.05, "height_over_the_clean_face's_outermost_atoms_Å": 0.41, "nearest_neighbours_Å": {"Al": [1.8, 1.87, 2.0], "Ni": [2.2]}, "nearest_other_guest_Å": 2.46, "bader_charge_e": -1.65, "largest_move_of_a_film_atom_Å": 2.39, "strain_energy_of_the_film_without_its_guests_on_the_structures_mesh_eV": 5.17, "wavenumbers_cm-1": "361 652", "it_and_its_neighbours_Å": "O 0.00 0.00 0.41; Al 1.56 0.82 0.03; Al -1.32 0.44 1.66; Al -0.34 -1.93 0.78; Ni -1.02 0.71 -1.41; O 0.86 -3.26 1.29; O -3.99 3.93 1.40; O -1.27 -1.24 2.12; O -3.11 0.86 1.54; O -1.16 2.31 1.66; O 1.52 2.47 0.83"}, "minima_on_its_two_sides_in_rev-vdW-DF2": {"outer": {"is": "with one of the film's atoms moved by over 1.5 Å", "depth_Å": -0.78, "eV_against_the_top_on_the_structures_mesh": -0.77}, "inner": {"is": "with one of the film's atoms moved by over 1.5 Å", "depth_Å": 0.56, "eV_against_the_top_on_the_structures_mesh": -0.3}}}, "from the shallow state to the deep state": {"route": "PET-MAD's route has 8 saddles, of which DFT tried the highest 3. DFT tried the tops of 2 routes.", "inward": {"no_single_barrier_or_rate": "In rev-vdW-DF2 on the structures' mesh, the route passes a minimum 0.67 eV under this state, at a depth of -0.8 Å, from which it has to climb 2.30 eV. That minimum would hold the atom, and the top's height wouldn't give the time that this way takes.", "top_over_this_state_eV": {"rev-vdW-DF2": 1.57, "RPBE": 1.58, "BEEF-vdW": 1.71, "r²SCAN+rVV10": 1.83, "range": "0.26 eV, 16% of their mean size"}}, "outward": {"no_single_barrier_or_rate": "In rev-vdW-DF2 on the structures' mesh, the route passes a minimum 2.27 eV under this state, at a depth of -0.8 Å, from which it has to climb 0.77 eV. That minimum would hold the atom, and the top's height wouldn't give the time that this way takes.", "top_over_this_state_eV": {"rev-vdW-DF2": 0.02, "RPBE": 0.04, "BEEF-vdW": 0.05, "r²SCAN+rVV10": 0.03, "range": "0.03 eV, of values near zero"}}, "top_in_rev-vdW-DF2": {"depth_Å": 2.42, "height_over_the_clean_face's_outermost_atoms_Å": -2.43, "nearest_neighbours_Å": {"Al": [1.89, 1.93, 2.0], "Ni": [2.08, 2.27]}, "nearest_other_guest_Å": 4.27, "bader_charge_e": -1.65, "largest_move_of_a_film_atom_Å": 2.0, "strain_energy_of_the_film_without_its_guests_on_the_structures_mesh_eV": 4.2, "wavenumbers_cm-1": "315 346"}, "minima_on_its_two_sides_in_rev-vdW-DF2": {"outer": {"is": "with one of the film's atoms moved by over 1.5 Å", "depth_Å": 2.54, "eV_against_the_top_on_the_structures_mesh": -0.46}, "inner": {"is": "deep", "depth_Å": 2.4, "eV_against_the_top_on_the_structures_mesh": -0.02}}}}, "doubts": ["Some of these results are doubtful; see the notes after them."], "notes_on_the_results": {"doubts": ["The clean slab may be a magnet, as its test with spin gave no usable energy.", "The layer has rebuilt the face, with one of the film's atoms 1.7 Å off its clean site. The film's sites are counted from that form, and other such forms may be lower.", "The state on the face isn't the lowest that was found. A structure with one of the film's atoms moved by over 1.5 Å lies 0.39 eV lower, in rev-vdW-DF2 on the structures' mesh, and such structures weren't sought for themselves.", "The shallow state has a whole plane of the film shifted sideways by 0.7 Å, so its energy may depend on the slab's size.", "The shallow state isn't the lowest that was found. A structure with one of the film's atoms moved by over 1.5 Å lies 0.20 eV lower, in rev-vdW-DF2 on the structures' mesh, and such structures weren't sought for themselves.", "The deep state has a whole plane of the film shifted sideways by 0.9 Å, so its energy may depend on the slab's size.", "The deep state isn't the lowest that was found. A structure with a further guest on another site lies 0.48 eV lower, in rev-vdW-DF2 on the structures' mesh, and such structures weren't sought for themselves.", "The top before the shallow state has a whole plane of the film shifted sideways by 1.2 Å, so its energy may depend on the slab's size.", "The top before the shallow state has a minimum on its inner side that lies 0.20 eV under that side's state, so the barrier from there is that much higher.", "The top before the shallow state is mainly a motion of other atoms than the one that goes in, so its prefactors are rough.", "The top before the deep state has a whole plane of the film shifted sideways by 0.9 Å, so its energy may depend on the slab's size.", "The top before the deep state is mainly a motion of other atoms than the one that goes in, so its prefactors are rough."]}, "run_times": ["rev-vdW-DF2 single points on a crystal at several volumes in VASP (2 atoms): 381 s on 16 vCPUs (AMD EPYC).", "RPBE single points on a crystal at several volumes in VASP (2 atoms): 28 s on 16 vCPUs (AMD EPYC).", "BEEF-vdW single points on a crystal at several volumes in VASP (2 atoms): 385 s on 16 vCPUs (AMD EPYC).", "r²SCAN+rVV10 single points on a crystal at several volumes in VASP (2 atoms): 86 s on 16 vCPUs (AMD EPYC).", "a search with the learned potential PET-MAD, 11 runs (72 to 79 atoms): 36 to 5,305 s each on 16 vCPUs (AMD EPYC, Intel Xeon).", "rev-vdW-DF2 relaxation of a slab in VASP, with the learned potential PET-MAD choosing the steps, 27 runs (72 to 79 atoms): 341 to 3,472 s each on 16 vCPUs (AMD EPYC, Intel Xeon).", "rev-vdW-DF2 single point on a slab in VASP, with Bader's charges by critic2, 8 runs (72 to 79 atoms): 515 to 846 s each on 16 vCPUs (AMD EPYC, Intel Xeon).", "RPBE, BEEF-vdW and r²SCAN+rVV10 single points on a slab in VASP, 6 runs (72 to 79 atoms): 2,121 to 3,665 s each on 16 vCPUs (AMD EPYC, Intel Xeon).", "rev-vdW-DF2 test for spin in VASP (72 atoms): 5,121 s on 16 vCPUs (AMD EPYC).", "rev-vdW-DF2 test for spin, force constants of a guest, and single point without it in VASP, 5 runs (79 atoms): 2,352 to 9,665 s each on 16 vCPUs (AMD EPYC, Intel Xeon).", "rev-vdW-DF2 search for a saddle in VASP, with the learned potential PET-MAD choosing the steps, 9 runs (79 atoms): 991 to 2,925 s each on 16 vCPUs (AMD EPYC, Intel Xeon).", "rev-vdW-DF2 relaxations from a saddle's two sides in VASP, with the learned potential PET-MAD choosing the steps, 2 runs (79 atoms): 4,089 to 4,118 s each on 16 vCPUs (AMD EPYC).", "rev-vdW-DF2 band between two minima in VASP, with the learned potential PET-MAD choosing the steps (79 atoms): 12,346 s on 32 vCPUs (Intel Xeon).", "rev-vdW-DF2 relaxation of a molecule, and its single points in four functionals, in VASP, 2 runs (2 to 3 atoms): 132 to 209 s each on 16 vCPUs (AMD EPYC)."]}